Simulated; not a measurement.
{"formula": "Zn2Fe7O12", "space_group": "I4_1/amd", "property": "band gap and magnetic moments under pressure", "method": {"name": "r²SCAN+U (U = 2.5 eV on Fe), from cells of slightly less and more volume with the shape and atoms relaxed, at 0 K", "program": "dft", "known_error": "In our tests of r²SCAN on nine mostly stiff crystals without moments, the gap's dE/d ln V was on average 1.0 eV from the measured one and its dE/dP 7 meV per GPa, though a soft crystal's error per GPa can be many times that, and those tests say nothing of a magnet's slopes."}, "notes": ["The remaining notes are on the crystal's structure and ground state.", "In our tests on oxides, the gap in r²SCAN with a U missed measured ones by 0.5 eV on average, and was about as often too wide as too narrow.", "r²SCAN+U can choose the wrong magnetic order, or give one to a crystal that really has none."], "values": {"gap_slope_with_pressure_meV_per_GPa": -20.9, "gap_slope_with_log_volume_eV": 3.81, "least_direct_gap_slope_with_log_volume_eV": 2.0, "log_moment_slope_with_log_volume": 0.06, "hydrostatic_bulk_modulus_GPa": 183}, "structure": {"origin_choice": 2, "cell": {"a": 5.968, "c": 25.561}, "sites": [["Zn", "8e", 0, 0.25, 0.2082], ["Fe", "4a", 0, 0.75, 0.125], ["Fe", "8c", 0, 0, 0], ["Fe", "16h", 0, 0.0003, 0.333], ["O", "16h", 0, 0.0184, 0.4129], ["O", "16h", 0, 0.0183, 0.7467], ["O", "16h", 0, 0.0199, 0.079]], "relaxed_in": "r²SCAN+U (U = 2.5 eV on Fe)", "starting_structure": "a calculated one from the Materials Project"}, "ground_state": {"method": "r²SCAN+U", "program": "dft", "energy_above_hull_meV_per_atom": 6, "band_gap_eV": 0.26, "magnetic_order": "ferrimagnetic"}, "notes_on_the_results": {"notes": ["With 1% less and more volume (steps of 0.01 in ln V), and the shape and atoms relaxed, in the same magnetic order, the pressure changes by +1.87 and −1.79 GPa, which is a bulk modulus of 183 GPa. Each 1% of volume changes a by 0.35% and c by 0.30%.", "The r²SCAN+U gap changes by −38 meV when squeezed and by +38 meV when stretched, so dE/d ln V is 3.81 eV and dE/dP is −20.9 meV per GPa.", "The least direct gap changes by −21 meV when squeezed and by +19 meV when stretched, so its dE/d ln V is 2.00 eV and its dE/dP is −10.9 meV per GPa.", "The integral of the spin density's size, which is 1.59 μB per atom, changes by −0.06% when squeezed and by +0.06% when stretched, so d ln m/d ln V is 0.06. The net moment doesn't change."]}, "run_times": {"this_property": ["r²SCAN+U relaxation in a fixed cell, 5 runs (42 atoms, 100 k-points, spin-polarised): from 29 s (1 step) to 84 s (3 steps) on 16 vCPUs (Intel Xeon), summing to 4.6 min.", "r²SCAN+U single point with band energies, 3 runs (42 atoms, 100 k-points, bands at 49 k-points, spin-polarised): 42 to 66 s each on 16 vCPUs (Intel Xeon), summing to 2.8 min.", "Together these used 2.0 vCPU-hours."]}}